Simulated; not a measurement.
{"formula": "C16H15NO5", "space_group": "P2_1", "property": "spin–orbit splittings at the band edges", "method": {"name": "r²SCAN with spin–orbit coupling", "program": "dft", "known_error": "In our tests on 11 semiconductors with no atom heavier than tellurium, r²SCAN's split-off energies were typically 5% under the measured ones (in Carrier and Wei, arXiv:cond-mat/0403409), while its gaps are usually too narrow, and its spin splittings have had only one test against measurement (Sakano et al., arXiv:1205.3005)."}, "notes": ["The bands, and so the gap, were made self-consistent with spin–orbit coupling, with no atom moved.", "Coordinates of k are in the reciprocal axes of the conventional cell.", "The remaining notes are on the crystal's structure and ground state.", "In a crystal of molecules, the gap in r²SCAN+rVV10 was typically 35 to 45% narrower than by G₀W₀ in our tests."], "structure": {"cell": {"a": 5.267, "b": 7.825, "c": 16.503, "beta": 94.09}, "sites": [["C", "2a", 0.0636, 0, 0.1108], ["C", "2a", 0.0981, 0.7029, 0.4848], ["C", "2a", 0.0981, 0.4658, 0.0537], ["C", "2a", 0.187, 0.4527, 0.1348], ["C", "2a", 0.2491, 0.1102, 0.324], ["C", "2a", 0.228, 0.5677, 0.0009], ["C", "2a", 0.2905, 0.8232, 0.523], ["C", "2a", 0.2938, 0.082, 0.7101], ["C", "2a", 0.371, 0.956, 0.3017], ["C", "2a", 0.4015, 0.2404, 0.3024], ["C", "2a", 0.3911, 0.4273, 0.3124], ["C", "2a", 0.3873, 0.0082, 0.632], ["C", "2a", 0.4048, 0.5406, 0.1637], ["C", "2a", 0.4124, 0.5037, 0.7321], ["C", "2a", 0.444, 0.6584, 0.0304], ["C", "2a", 0.4673, 0.1449, 0.889], ["H", "2a", 0.0423, 0.8611, 0.1057], ["H", "2a", 0.0714, 0.8963, 0.9672], ["H", "2a", 0.0898, 0.0361, 0.1744], ["H", "2a", 0.0873, 0.2181, 0.491], ["H", "2a", 0.0698, 0.1239, 0.351], ["H", "2a", 0.0817, 0.7227, 0.4191], ["H", "2a", 0.084, 0.3736, 0.1753], ["H", "2a", 0.1695, 0.573, 0.4958], ["H", "2a", 0.2305, 0.0394, 0.0797], ["H", "2a", 0.2014, 0.4679, 0.3266], ["H", "2a", 0.2991, 0.8278, 0.3071], ["H", "2a", 0.2983, 0.2131, 0.8664], ["H", "2a", 0.2613, 0.4342, 0.7578], ["H", "2a", 0.45, 0.1048, 0.59], ["H", "2a", 0.4599, 0.2398, 1.0109], ["O", "2a", 0.1074, 0.1622, 0.7275], ["O", "2a", 0.16, 0.5867, 0.9206], ["O", "2a", 0.2111, 0.8942, 0.5919], ["O", "2a", 0.39, 0.6769, 0.7319], ["O", "2a", 0.4961, 0.855, 0.4984], ["N", "2a", 0.4941, 0.5256, 0.2453]], "relaxed_in": "r²SCAN+rVV10", "starting_structure": "a measured one from the Crystallography Open Database"}, "values": {"r²SCAN_gap_without_the_coupling_eV": 3.41, "r²SCAN_gap_with_the_coupling_eV": 3.41, "valence_top_at": "zone-boundary point k = (0, 0, 0.5)", "conduction_bottom_at": "zone-boundary point k = (0.5, 0, −0.5)", "valence_spin_splitting_meV": 0, "valence_spin_splitting_coefficient_α_eV_Å": "under 0.05", "conduction_spin_splitting_meV": 0, "conduction_spin_splitting_coefficient_α_eV_Å": "under 0.05"}, "ground_state": {"method": "r²SCAN+rVV10", "program": "dft", "energy_above_hull_meV_per_atom": 259, "magnetic_order": "none"}, "notes_on_the_results": {"notes": ["Without the coupling, neither edge is a threefold level that lies clear of the other bands, so no split-off energy is given.", "Spins at the valence edge: the band's two branches lie within 1 meV of each other. Near the zone-boundary point k = (0, 0, 0.5) they have no splitting that is linear in k, or one with a coefficient under 0.05 eV Å.", "Spins at the conduction edge: the band's two branches lie within 1 meV of each other. Near the zone-boundary point k = (0.5, 0, −0.5) they have no splitting that is linear in k, or one with a coefficient under 0.05 eV Å.", "The remaining notes are on the crystal's structure and ground state.", "Its volume ends 9% smaller than in the measured structure from which it began. The calculation leaves out thermal and zero-point expansion."]}, "run_times": {"this_property": ["r²SCAN single point, 2 runs (74 atoms): 13 s (12 k-points) and 25 s (64 k-points) on 16 vCPUs (Intel Xeon).", "r²SCAN single point with band energies, 2 runs (74 atoms, 12 k-points): 39 s (bands at 25 k-points) and 50 s (bands at 42 k-points) on 16 vCPUs (Intel Xeon).", "r²SCAN+SOC single point with band energies (74 atoms, 12 k-points, with a search for the band edges over many further k-points): 6.0 min on 16 vCPUs (Intel Xeon).", "Together these used 2.2 vCPU-hours."]}}